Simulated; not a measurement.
{"formula": "Mg2CoPd9", "space_group": "P4/mmm", "property": "magnetic ground state among collinear orders", "method": {"name": "r²SCAN", "program": "dft", "known_error": "On metals of V to Ni other than oxides and halides in our tests, it told rightly whether a magnet has a net moment or is an antiferromagnet in 82 of 96, made strong magnets' net moments 14% too large on average, and gave moments to 13 of 22 that have no magnetic order. Its competing phases and elements may have used any of our builds. Put on one zero, their energies agreed within 0.13 meV per atom in nine of ten, but about one magnetic run in fifty ended in another state."}, "notes": ["The moments are spins alone, and a site's is that within a sphere whose radius is about 0.4 of its atom's shortest bond.", "A label such as Pd4 counts that element's sites, in the structure's order.", "r²SCAN puts the magnetic metals Cr, Fe and Co too low in energy beside many of their compounds, so one that has been made can seem unstable, most of all where that element is among its competing phases.", "Plain r²SCAN's moments in the antiferromagnetic metals that we tested were about right where the measured ones are large, but 1 to 2 μB too high where those are about 2 μB or less. Plain r²SCAN also gives moments, small or large, to many metals that have no magnetic order."], "caution": "Some of these results are doubtful; see the notes after them.", "structure": {"cell": {"a": 3.903, "c": 11.71}, "sites": [["Mg", "2g", 0, 0, 0.3311], ["Co", "1a", 0, 0, 0], ["Pd", "1c", 0.5, 0.5, 0], ["Pd", "2e", 0, 0.5, 0.5], ["Pd", "2h", 0.5, 0.5, 0.3302], ["Pd", "4i", 0, 0.5, 0.1606]], "relaxed_in": "r²SCAN", "starting_structure": "a calculated one from the Alexandria database"}, "values": {"magnetic_order": "antiferromagnetic", "kind_of_order_is_decided_in_this_method": true, "net_moment_μB_per_formula_unit": 0.0, "site_moments_μB": {"Co": [2.38, -2.38], "Pd4": [0.06, -0.06, 0.0]}, "list_of_orders": [{"order": "the ground state's order (spins opposed in half of the Co–Co pairs at 3.89 Å and none at 11.79 Å)", "energy_meV_per_magnetic_atom": -23}, {"order": "spins opposed in half of the Co–Co pairs at 3.89 Å and all at 11.79 Å", "energy_meV_per_magnetic_atom": -16.7}, {"order": "spins opposed in none of the Co–Co pairs at 3.89 Å and all at 11.79 Å", "energy_meV_per_magnetic_atom": -12.0}, {"order": "parallel spins", "energy_meV_per_magnetic_atom": 0}, {"order": "spins opposed in all of the Co–Co pairs at 3.89 Å and none at 11.79 Å", "energy_meV_per_magnetic_atom": 8.7}]}, "ground_state": {"method": "r²SCAN", "program": "dft", "energy_above_hull_meV_per_atom": 26}, "notes_on_the_results": {"notes": ["By their coarse meshes of k-points, the list's energies can be several meV off.", "Spins are opposed in half of the Co–Co pairs at 3.90 Å and in all at 5.52 Å. The spins form alternating (100) layers, 3.9 Å apart.", "This is the lowest state found from seven collinear starts. The list's distances and energies, per Co, are from rougher runs with fewer k-points, on the structure relaxed from parallel spins. With the two compared states relaxed and with the full k-points, this state lies 19.7 meV per Co below parallel spins. The list leaves out further states, from +15.7 up.", "In its magnetic order, a distortion strains the crystal by up to 0.4%, which is averaged out in the structure that is given."]}}